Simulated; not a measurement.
{"formula": "Rb3K4AgF8", "space_group": "C2/m", "property": "Bader charges", "method": {"name": "r²SCAN, with Bader's analysis of the density", "program": "our DFT code", "known_error": "In our tests on over 100 crystals, our DFT code's and VASP's mean charges of an element differed by 0.01 e in the median, and by about 0.3 e at most, in perchlorates, where our DFT code's match a calculation with all the electrons."}, "notes": ["A Bader charge is not an oxidation state: in a salt it's usually smaller, and in an alloy it also counts how the atoms share the space.", "Our own script averages the atoms' charges, and gives any maximum of the density on a bond between two like atoms of a non-metal or metalloid to those atoms.", "The remaining notes are on the crystal's structure and ground state.", "r²SCAN puts Cu's and Ag's filled d levels too high, so such a compound's gap is typically 1 to 2 eV too narrow, and can close."], "structure": {"cell": {"a": 13.185, "b": 7.591, "c": 7.594, "beta": 124.75}, "sites": [["Rb", "2a", 0, 0, 0], ["Rb", "4e", 0.25, 0.25, 0], ["K", "2c", 0, 0, 0.5], ["K", "2d", 0, 0.5, 0.5], ["K", "4f", 0.25, 0.25, 0.5], ["Ag", "2b", 0, 0.5, 0], ["F", "4i", 0.2444, 0, 0.7339], ["F", "4i", 0.2554, 0, 0.2663], ["F", "8j", 0.005, 0.2673, 0.2479]], "relaxed_in": "r²SCAN", "starting_structure": "a calculated one from the Alexandria database"}, "values": {"mean_charges_e": {"Rb": 0.88, "K": 0.87, "Ag": 0.73, "F": -0.86}, "mean_basin_volumes_Å3": {"Rb": 24.7, "K": 19.5, "Ag": 22.7, "F": 17.2}}, "ground_state": {"method": "r²SCAN", "program": "our DFT code", "energy_above_hull_meV_per_atom": 32, "magnetic_order": "none"}, "run_times": {"this_property": ["Our DFT code, r²SCAN single point with Bader charges (16 atoms, 5×5×5 k-mesh): 11 s on 16 vCPUs (Intel Xeon)."]}}